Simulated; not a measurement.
{"formula": "Nb6Mo5Co", "space_group": "Immm", "property": "relaxed structure and formation energy", "method": {"name": "r²SCAN", "program": "dft", "known_error": "On magnetic metals in our tests, it missed measured formation enthalpies by 0.08 eV per atom and volumes by 2% on average. Its competing phases and elements may have used any of our builds. Put on one zero, their energies agreed within 0.13 meV per atom in nine of ten, but about one magnetic run in fifty ended in another state."}, "notes": ["A learned potential took the relaxation's first steps, and DFT finished it. No distortion of lower symmetry was looked for, except any that an order of spins or orbitals brings, so the crystal may be unstable against one.", "The hull is built from a list of measured and predicted phases of these elements, in the same method. Most of those were relaxed by a learned potential and then loosely by DFT, which in a few left the potential's cell as it was.", "In our tests the cohesive energies of 22 transition metals missed by 0.4 eV per atom on average, and a compound carries its elements' errors in proportion.", "The states at the Fermi level are averaged over about 0.1 eV.", "A label such as Nb1 counts that element's sites, in the structure's order.", "The formation energy is relative to bcc Nb, bcc Mo and ferromagnetic fcc Co (lower in r²SCAN than its usual form).", "Our list of phases has no other structure of this formula, so none was compared.", "r²SCAN puts the magnetic metals Cr, Fe and Co too low in energy beside many of their compounds, so one that has been made can seem unstable, most of all where that element is among its competing phases. In our tests, the formation energies of CoSb, Co₂P, Zr₂Co, HfCo₂, FeGe, FeSi and Cr₃Si lay about 0.1 to 0.2 eV per atom above measured ones, but those of Pt's alloys with Cr or Fe (CrPt₃, FePt, FePt₃ and Fe₃Pt) lay about as far below.", "r²SCAN can give a metal moments that are too large, or that the real one lacks, and can choose the wrong order."], "values": {"formation_energy_eV_per_atom": -0.102, "energy_above_hull_meV_per_atom": 28, "cohesive_energy_eV_per_atom": 6.06, "band_gap_eV": 0.0, "states_at_fermi_level_per_eV_per_atom": 0.61, "unenhanced_sommerfeld_coefficient_mJ_per_K2_per_mol_of_atoms": 1.44, "density_g_per_cm3": 9.27, "volume_Å3_per_atom": 16.36, "magnetic_order": "antiferromagnetic", "kind_of_order_is_decided_in_this_method": true, "net_moment_μB_per_formula_unit": 0.0, "dimensions_of_bonding": 3, "is_polar": false, "nearest_neighbours_Å": {"Nb–Mo": 2.74, "Nb–Co": 2.76}, "neighbours": {"Nb1": "6 Mo (2 at 2.74, 2 at 2.77 and 2 at 2.78 Å), 2 Co at 2.77 Å and 6 Nb (5 at 3.19 and 1 at 3.20 Å)", "Nb2": "1 Co at 2.76 Å, 7 Mo at 2.76 to 2.82 Å and 6 Nb (3 at 3.19, 1 at 3.20 and 2 at 3.21 Å)", "Mo1": "8 Nb (4 at 2.76 and 4 at 2.77 Å), 2 Co at 3.20 Å and 4 Mo at 3.20 Å", "Mo2": "8 Nb (4 at 2.77 and 4 at 2.78 Å) and 6 Mo (4 at 3.20 and 2 at 3.22 Å)", "Mo3": "8 Nb (2 at 2.74, 4 at 2.77 and 2 at 2.82 Å), 2 Co at 3.17 Å and 4 Mo (2 at 3.20 and 2 at 3.22 Å)", "Co": "8 Nb (4 at 2.76 and 4 at 2.77 Å) and 6 Mo (4 at 3.17 and 2 at 3.20 Å)"}, "lowest_mixture_of_other_formulas": [{"formula": "NbMo", "space_group": "Pm-3m", "share_of_atoms": 0.833, "formation_energy_eV_per_atom": -0.13, "structure_is_from": "OQMD"}, {"formula": "NbCo", "space_group": "Pm-3m", "share_of_atoms": 0.167, "formation_energy_eV_per_atom": -0.127, "structure_is_from": "the Materials Project"}], "energy_above_that_mixture_meV_per_atom": 28}, "structure": {"cell": {"a": 4.515, "b": 6.394, "c": 13.597}, "sites": [["Nb", "4g", 0, 0.2502, 0], ["Nb", "8l", 0, 0.2498, 0.3341], ["Mo", "2b", 0, 0.5, 0.5], ["Mo", "4i", 0, 0, 0.1671], ["Mo", "4j", 0.5, 0, 0.3365], ["Co", "2c", 0.5, 0.5, 0]], "relaxed_in": "r²SCAN", "before_relaxation": {"source": "a calculated one from the Alexandria database", "space_group": "Immm", "cell": {"a": 4.548, "b": 6.407, "c": 13.653}, "sites": [["Nb", "4g", 0, 0.2506, 0], ["Nb", "8l", 0, 0.25, 0.334], ["Mo", "2b", 0, 0.5, 0.5], ["Mo", "4i", 0, 0, 0.1669], ["Mo", "4j", 0.5, 0, 0.3362], ["Co", "2c", 0.5, 0.5, 0]]}}, "run_times": {"relaxation_and_ground_state": ["The learned potential PET-OMat, first guess at the structure, which DFT may not use (12 atoms): 7 s on 4 vCPUs (AMD EPYC).", "r²SCAN single point, 3 runs (12 atoms): from 13 s (160 k-points, light settings) to 22 s (160 k-points, spin-polarised, light settings) on 4 vCPUs (Intel Xeon), summing to 50 s.", "r²SCAN single point, 9 runs (spin-polarised): from 10 s (12 atoms, 240 k-points, light settings) to 56 s (24 atoms, 240 k-points) on 16 vCPUs, summing to 3.7 min.", "r²SCAN relaxation, 4 runs (spin-polarised): from 17 s (12 atoms, 192 k-points, 5 steps) to 3.0 min (24 atoms, 240 k-points, 4 steps) on 16 vCPUs, summing to 4.6 min.", "r²SCAN single point with band energies (24 atoms, 240 k-points, bands at 164 k-points, spin-polarised): 1.9 min on 16 vCPUs (AMD EPYC).", "Together these used 2.8 vCPU-hours."]}}